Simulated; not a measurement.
{"formula": "GdMgAg", "space_group": "P-62m", "property": "orbital make-up of the electronic states", "method": {"name": "r²SCAN, with Löwdin's projections of the states", "program": "our DFT code", "known_error": "In our tests on 61 crystals, our DFT code and VASP agreed within 0.05 eV on a centre and 1 point on a share nine times in ten, but another choice of orbitals often changes a share by 10 to 60% of itself, and typically moves a centre by 0.1 eV, or by 0.3 for an early metal's d and 0.7 for a metal's p."}, "notes": ["Our DFT code projects the states on free atoms' orbitals, made orthogonal by Löwdin's method, and our own script averages over energy, so counts and shares are approximate.", "A shell's centre is the mean energy of the middle 80% of its filled states, over all its element's atoms, and its marks are the means around their 10% and 90% points. Its count includes its share of the bonds, so a formally empty shell has one too.", "r²SCAN puts Gd's filled 4f states about 3 eV too high, and its empty ones too low.", "Energies are from the Fermi level, and states are counted down to −12 eV, or −17 for Gd 5d. A shell may have gaps between its marks, so its centre is a mean and needn't be a level. Weight in a distant band can pull a mark far out, and the centre too.", "Densities of states are of both spins, and are converged to about 5%, except beside narrow peaks and in dips. Those at the Fermi level are averaged over about 0.1 eV, so beside a steep edge they take in its tail.", "The rest of the states lies in shells that aren't named, such as most elements' outer s, or in no orbital, as between the atoms. Most metals' empty p shells aren't projected on, so their neighbours' counts and shares take in part of that weight.", "The d shell of Gd is wide enough to take in part of the neighbours' states, so its weight in the filled states and at the Fermi level can be too high.", "These states are calculated without spin–orbit coupling, which would split Gd 4f.", "The remaining notes are on the crystal's structure and ground state.", "r²SCAN can choose the wrong magnetic order in a metal."], "caution": "The crystal's structure or ground state is in some doubt; see the notes after the results.", "values": {"filled_shells": {"Gd 5d": {"electrons_per_atom": 2.4, "centre_eV": -1.6, "lower_mark_eV": -4.8, "upper_mark_eV": -0.2}, "Gd 4f": {"electrons_per_atom": 7.0, "centre_eV": -5.86, "lower_mark_eV": -5.9, "upper_mark_eV": -5.7}, "Ag 4d": {"electrons_per_atom": 9.8, "centre_eV": -5.31, "lower_mark_eV": -5.6, "upper_mark_eV": -5.1}}, "states_at_the_fermi_level_per_eV_per_atom": 0.64, "mean_states_per_eV_per_atom_in_ranges_from_the_fermi_level": {"−1.5 to 0 eV": 0.53, "−0.3 to 0 eV": 0.74, "0 to 0.3 eV": 0.71, "0 to 1.5 eV": 2.09}, "shares_at_the_fermi_level_percent": {"Gd 5d": 58, "Gd 4f": 2, "Ag 4d": 2, "the rest": 37}, "states_at_the_fermi_level_per_eV_per_atom_of_its_element": {"Gd 5d": 1.13, "Gd 4f": 0.046, "Ag 4d": 0.042}}, "structure": {"cell": {"a": 7.59, "c": 4.317}, "sites": [["Gd", "3f", 0.4153, 0, 0], ["Mg", "3g", 0.7588, 0, 0.5], ["Ag", "1a", 0, 0, 0], ["Ag", "2d", "1/3", "2/3", 0.5]], "relaxed_in": "r²SCAN", "starting_structure": "a calculated one from the Open Quantum Materials Database"}, "ground_state": {"method": "r²SCAN", "program": "our DFT code", "energy_above_hull_meV_per_atom": 0, "magnetic_order": "antiferromagnetic", "kind_of_order_is_decided_in_this_method": false}, "notes_on_the_results": {"notes": ["Within 1.5 eV of the Fermi level the density of states, per eV and atom and averaged over about 0.1 eV, is highest (9.07) at +1.35 eV. It stays above half of that from +1.23 to +1.48 eV. Within 1.5 eV of the Fermi level it is lowest (0.20) at −1.35 eV.", "The remaining notes are on the crystal's structure and ground state.", "The magnetic order is undecided, since the lowest states are too close to rank with confidence.", "In its magnetic order, a distortion strains the crystal by up to 0.6% and shifts atoms by up to 0.02 Å, which is averaged out in the structure that is given."]}, "run_times": {"this_property": ["Our DFT code, r²SCAN single point with density of states (18 atoms, 6×6×6 k-mesh, 10×10×10 k-mesh for the density of states, spin-polarised): 6.0 min on 16 vCPUs (AMD EPYC)."]}}